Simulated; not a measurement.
{"formula": "LiMnFeF6", "space_group": "P321", "property": "orbital make-up of the electronic states", "method": {"name": "r²SCAN+U (U = 1.7 eV on Mn and 2.5 eV on Fe), with Löwdin's projections of the states", "program": "our DFT code", "known_error": "In our tests on eleven compounds of Cr to Ni, VASP's U, which acts on other orbitals than our DFT code's, gave the d states 1 to 9 points more of the valence edge, in one made the lowest empty state another band's, and moved the d states' centre up by up to 0.4 eV and the anion's p down by up to 0.6 in the five where those were compared, while another choice of orbitals often changes a share by 10 to 60% of itself."}, "notes": ["Our DFT code projects the states on free atoms' orbitals, made orthogonal by Löwdin's method, and our own script averages over energy, so counts and shares are approximate.", "A shell's centre is the mean energy of the middle 80% of its filled states, over all its element's atoms, and its marks are the means around their 10% and 90% points. Its count includes its share of the bonds, so a formally empty shell has one too.", "What a shell has below the lowest energy that is counted, as in the 2s bands of N, O and F, is left out, so its count can be short.", "Energies are from the valence-band top, and states are counted down to −12 eV. A shell may have gaps between its marks, so its centre is a mean and needn't be a level. Weight in a distant band can pull a mark far out, and the centre too.", "The U lowers the filled states of the shell that it acts on and raises the empty ones, so these figures depend on its size.", "The shares of the highest filled and the lowest empty state are means over any states that are degenerate with them. Those within 0.3 eV can differ, since a flatter band nearby can outweigh that state.", "The rest of the states lies in shells that aren't named, such as most elements' outer s, or in no orbital, as between the atoms. Most metals' empty p shells aren't projected on, so their neighbours' counts and shares take in part of that weight.", "The remaining notes are on the crystal's structure and ground state.", "In our tests on five chlorides and bromides, the gap in r²SCAN with a U was up to 1.5 eV too narrow. We have tested no fluoride, whose gap may be several eV too narrow.", "r²SCAN+U can choose the wrong magnetic order, or give one to a crystal that really has none."], "caution": "The crystal's structure or ground state is in some doubt; see the notes after the results.", "structure": {"cell": {"a": 8.715, "c": 4.721}, "sites": [["Li", "3e", 0.2959, 0, 0], ["Mn", "3f", 0.6367, 0, 0.5], ["Fe", "1b", 0, 0, 0.5], ["Fe", "2d", "1/3", "2/3", 0.9997], ["F", "6g", 0.0993, 0.8849, 0.7271], ["F", "6g", 0.1213, 0.5415, 0.7697], ["F", "6g", 0.2213, 0.7689, 0.2265]], "relaxed_in": "r²SCAN+U (U = 1.7 eV on Mn and 2.5 eV on Fe)", "starting_structure": "a calculated one from the Materials Project"}, "values": {"filled_shells": {"Mn 3d": {"electrons_per_atom": 5.1, "centre_eV": -1.62, "lower_mark_eV": -5.0, "upper_mark_eV": -0.2}, "Fe 3d": {"electrons_per_atom": 5.5, "centre_eV": -6.75, "lower_mark_eV": -8.0, "upper_mark_eV": -2.8}, "F 2p": {"electrons_per_atom": 5.7, "centre_eV": -4.21, "lower_mark_eV": -6.0, "upper_mark_eV": -2.8}}, "shares_within_0.3_eV_of_the_valence_band_top_percent": {"Mn 3d": 70, "F 2p": 26, "Fe 3d": 2, "the rest": 2}, "shares_within_0.3_eV_of_the_conduction_band_bottom_percent": {"Fe 3d": 92, "F 2p": 7, "the rest": 1}, "shares_of_the_highest_filled_state_percent": {"Mn 3d": 68, "F 2p": 30, "Fe 3d": 1, "the rest": 2}, "shares_of_the_lowest_empty_state_percent": {"Fe 3d": 93, "F 2p": 6, "the rest": 1}}, "ground_state": {"method": "r²SCAN+U", "program": "our DFT code", "energy_above_hull_meV_per_atom": 12, "magnetic_order": "ferrimagnetic"}, "notes_on_the_results": {"notes": ["The remaining notes are on the crystal's structure and ground state.", "The crystal lies 12 meV per atom above another structure of this formula, one from the Materials Project in space group P321 too but with its atoms arranged differently."]}, "run_times": {"this_property": ["Our DFT code, r²SCAN+U single point with density of states (27 atoms, 96 k-points, 768-point k-mesh for the density of states, spin-polarised): 2.3 min on 16 vCPUs (AMD EPYC)."]}}